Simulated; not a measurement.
{"formula": "YAuSnTe3", "space_group": "Pnma", "property": "band gap", "method": {"name": "HSE06, without phonons or spin–orbit coupling, but for the values that name the coupling", "program": "dft", "known_error": "In our tests on 150 semiconductors to which it gave 1 to 4 eV, HSE06 missed the measured gap by 0.3 eV on average, and was up to about 1 eV too narrow in ionic ones."}, "notes": ["HSE06's band edges were sought on its k-mesh, at points where the ground state's bands lie at or near their edges, and where its own levels pointed to a narrower gap. So a place that symmetry doesn't fix is usually taken from those bands, and is only rough.", "The change that spin–orbit coupling makes to the gap is from HSE06 made self-consistent with it.", "HSE06's band edges weren't searched for again with the coupling, so its gap with that may really be narrower.", "In our tests on 16 gaps under 4 eV, HSE06 with the coupling was 0.2 eV narrower than measured on average, and it can be 1 eV narrower in an ionic crystal.", "Coordinates of k are in the reciprocal axes of the conventional cell."], "caution": "The crystal's structure or ground state is in some doubt; see the notes after the results.", "structure": {"cell": {"a": 11.193, "b": 4.333, "c": 14.592}, "sites": [["Y", "4c", 0.0304, 0.25, 0.2367], ["Au", "4c", 0.2619, 0.25, 0.7311], ["Sn", "4c", 0.309, 0.25, -0.0014], ["Te", "4c", 0.0439, 0.25, 0.6115], ["Te", "4c", 0.2742, 0.25, 0.3469], ["Te", "4c", 0.4211, 0.25, 0.5952]], "relaxed_in": "r²SCAN+rVV10", "starting_structure": "a calculated one from the Open Quantum Materials Database"}, "values": {"band_gap_eV": 1.08, "gap_type": "indirect", "valence_top_at": "near k = (0, 0.13, 0)", "conduction_bottom_at": "zone-boundary point k = (0, 0.5, 0.5)", "least_direct_gap_eV": 1.44, "least_direct_gap_at": "near k = (0, 0.13, 0)", "band_gap_with_spin_orbit_eV": 0.94, "least_direct_gap_with_spin_orbit_eV": 1.31}, "ground_state": {"method": "r²SCAN+rVV10", "program": "dft", "energy_above_hull_meV_per_atom": 61, "band_gap_eV": 0.76, "band_gap_with_spin_orbit_eV": 0.64, "magnetic_order": "none"}, "notes_on_the_results": {"notes": ["The remaining notes are on the crystal's structure and ground state.", "The crystal's relaxation moved far from the starting structure.", "The ground state's band edges weren't searched for again with spin–orbit coupling, so its gap with that may be too wide."]}, "run_times": {"this_property": ["HSE06 single point with band energies (24 atoms, 12 k-points, bands at 7 k-points): 37 s on 32 vCPUs (AMD EPYC).", "HSE06 single point with band energies (24 atoms, 6 k-points, bands at 2 k-points): 18 s on 16 vCPUs (AMD EPYC).", "HSE06+SOC single point with band energies (24 atoms, 6 k-points, bands at 2 k-points): 4.5 min on 32 vCPUs (Intel Xeon).", "Together these used 2.8 vCPU-hours."]}}